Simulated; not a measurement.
{"property": "core-level binding energies and their shifts (XPS)", "surface": "hydroxylated monoclinic ZrO₂(-111), with 4.5 bridging OH per nm²", "species": "benzaldehyde (benzaldehyde), adsorbed whole. Its O is bonded to 1 Zr of the surface; 1 of its C is bonded to 1 O of the surface. Within the slab 1 Zr–O bond opened.", "structure_from": "r²SCAN+rVV10 in our DFT code relaxed it, after a search with a learned potential. It's the lowest structure found in which the adsorbate stays whole, and its reactions, which may lead lower, weren't searched for. In that functional it lies at -1.42 eV from the clean slab and the free adsorbate.", "series": ["Core levels after adsorption of aldehydes and ketones on hydroxylated monoclinic ZrO₂(-111), with 4.5 bridging OH per nm², changing the groups on the carbonyl", "Core levels after adsorption of substituted benzenes on hydroxylated monoclinic ZrO₂(-111), with 4.5 bridging OH per nm², changing the substituent", "Core levels after adsorption of benzaldehyde on hydroxylated crystalline oxides, changing the oxide"], "slab": "The slab was cut from the bulk crystal, with 3 trilayers, of which the lowest is held. Water was split on it, at places that were sought with the learned potential PET-MAD and ranked in r²SCAN+rVV10. Its back has the same ending, which is held too. Here its cell has 18 H, 79 O, 36 Zr and 7 C in all, on 1.33 nm², which makes 0.75 of the added species per nm². Every OH bridges two Zr, whereas half of those on the like face of HfO₂ are terminal, so the two differ in their sites as well as their cation.", "definition": "A binding energy is the energy that takes one electron out of that atom's core shell, with the other electrons relaxed and the nuclei held, as in the main line of an X-ray photoelectron spectrum (XPS). It counts from the clean face's vacuum level, with the substrate's own lines held where they are on the clean face, as spectra are aligned in practice. A measured spectrum counts from the sample's Fermi level, and so lies several eV lower, so it's the distances between the lines here, the substrate's included, that compare with one. A shift is this line less the other, so that a positive one is a higher binding energy. Its initial-state part is the change in the depth of the shell's Kohn–Sham level without a hole, and its final-state part is the rest, which is negative where the hole is better screened. Satellites, multiplets and vibrations are left out.", "method": "Plane-wave PAW DFT in VASP 6.6.1, in r²SCAN, HSE06 and PBEsol, all on that one structure, with a cutoff of 450 eV, real-space projectors, Gaussian smearing of 0.05 eV, the Γ point, and the Coulomb kernel cut off across the vacuum. The PAW files are H, O, Zr_sv and C. Each energy is the difference of two self-consistent total energies, with and without the hole (ΔSCF). The hole is spherical and has no spin, and the rest of the core is frozen. The runs have no spin. The electron leaves the slab. Our own classical correction turns the thin slab, with a hole in every cell, into a thick solid with one hole. It treats the hole as a charge in a layered dielectric (after Komsa and Pasquarello, Phys. Rev. Lett. 110, 095505, 2013), whose permittivity is the slab's own answer to a field in r²SCAN. With a hole the bands' fillings are held, with few or no empty bands, so VASP's warnings of too few bands and of their order are expected. The energy is minimised until a step gains under 3 meV, or for at most 16 steps (twice, if those still gain over 30), in PBEsol from the ground state's orbitals, and then in each other functional from the last one's. That aims at the state which grows out of the ground state, though where the hole pulls an empty level down, electrons can drift into it. Charges are Bader's, from critic2, and count the hole's own. They're only a rough guide to a shift, since a hole makes its atom's basin swell, and the border between two atoms of one element moves easily. So a species' gain of Bader electrons overstates what the hole draws from the slab, most of all where its atom is bonded to the surface. A bond here is a distance within about 0.4 Å of the sum of two covalent radii.", "scale": "The calculation gives only differences, so each functional is made to match one measured line of each element, which no shift depends on: O 1s at 539.9 eV in H2O gas (as given by Ozaki et al., 2016); C 1s at 290.84 eV in CH4 gas (as given by Wang and Chong, 2025); Zr 3d5/2 at 178.8 eV from the Fermi level in zirconium (as given by the X-Ray Data Booklet), with HSE06 made to match r²SCAN on ZrCl4 gas instead. ", "known_errors": "Our lab check was on OH, water and small molecules on oxides, half of them on TiO₂. r²SCAN missed 14 measured shifts between two lines of one element in one sample by 0.30 eV on average, or 11% of their mean size (HSE06 by 0.31 eV and PBEsol by 0.29 eV), and by 1.1 at most, and had the right sign in 14 of the 14 of 0.2 eV or more. It missed 4 distances between lines of unlike elements by 0.34 eV on average, or 0.16% (HSE06 by 0.26 eV and PBEsol by 0.53 eV), and by 0.5 at most. That met our own marks. It had no case like this one, with such a species on this sort of substrate, so these values' errors may be larger. A transition metal's own line in a compound is less sure: r²SCAN missed 6 measured shifts of Ti, Cr, Fe and Co between gases by 0.45 eV on average, or 18% (HSE06 by 0.30 eV). The scale of Zr is set in a metallic crystal, and carries over to other materials less well. On such scales r²SCAN's binding energies of gases were off from measurements by -0.1 to +0.1 eV for Sn, -1.2 to -0.3 eV for Ti, -1.1 to -0.3 eV for Cr, +0.3 to +0.4 eV for Fe and +0.2 to +0.9 eV for Co (at most 0.3%), and no other element was tested. A distance between such a line and another element's has that error too, and shifts between like compounds should be surer. On the molecules by which we chose the PAW files, r²SCAN's shifts differed on average from those of all-electron PySCF, whose whole core relaxes, by 0.03 eV for O (2%; 8 molecules; 0.05 eV in the final-state part alone), 0.05 eV for C (1%; 10 molecules; 0.03 eV in the final-state part alone) and 0.05 eV for Zr (2%; 4 molecules; 0.05 eV in the final-state part alone). In tests on a few insulators and semiconductors, a line moved by 0.03 eV on average and 0.16 at most with the holes twice as far apart, at the same coverage (21 holes, in PBEsol); by 0.03 eV on average and 0.10 at most with a thicker slab (9 holes, in PBEsol); by 0.01 eV on average and 0.08 at most with a finer k-mesh (15 holes, in PBEsol); by 0.03 eV on average and 0.13 at most with a cutoff of 600 eV and exact projectors (9 holes, in r²SCAN). Between our thin slabs of one compound, the distance of the substrate's own lines from each other varies by up to about 0.4 eV (0.7 in SrTiO₃). No shift of a surface species from a free molecule was checked against measurements, and such a one also has the error of the face's vacuum level. The lines are for this coverage, and include the field of the species in the other cells. In three PBEsol tests outside metals, a quarter of the coverage moved a line by 0.14 to 0.37 eV, or 14 to 27% of the species' change to the vacuum level. A line also depends on its structure: bonds 0.02 Å shorter moved one molecule's Hf 4f by 0.22 eV.", "substrate": {"about": "Its own lines are of a hole on one atom near the clean slab's middle, which is only 5 Å under its outermost atoms, moved by their initial-state shifts to the mean of that element's atoms there.", "binding_energy_eV": {"Zr 3d5/2": {"r²SCAN": 186.1, "HSE06": 186.12, "PBEsol": 185.78}, "O 1s": {"r²SCAN": 534.66, "HSE06": 534.63, "PBEsol": 534.83}}, "standard_deviation_of_those_atoms'_levels_in_r²SCAN_eV": {"Zr": 0.05, "O": 0.22}, "electronic_permittivity_in_the_slab's_middle_in_r²SCAN": 4.9, "change_of_the_vacuum_level_from_the_clean_face's_in_r²SCAN_eV": -0.13}, "lines": [{"line": "O 1s", "atom": "O1", "which_is": "O in benzaldehyde, bonded to C, and to Zr of the surface", "atoms_like_it_with_itself": 1, "bond_lengths_ang": {"C": [1.33], "surface Zr": [2.08]}, "height_over_the_clean_face's_outermost_heavy_atom_ang": 0.8, "binding_energy_eV": {"r²SCAN": 535.43, "HSE06": 535.39, "PBEsol": 535.55}, "shifts": [{"from": "the substrate's own line", "eV": {"r²SCAN": 0.77, "HSE06": 0.76, "PBEsol": 0.72}, "initial-state_part_in_r²SCAN_eV": -0.2, "final-state_part_in_r²SCAN_eV": 0.97}, {"from": "free benzaldehyde's O bonded to C", "eV": {"r²SCAN": -1.96, "HSE06": -2.01, "PBEsol": -1.94}, "initial-state_part_in_r²SCAN_eV": -0.79, "final-state_part_in_r²SCAN_eV": -1.17}], "in_r²SCAN": {"bader_charge_without_and_with_the_hole_e": [-1.26, -0.73], "species'_gain_of_bader_electrons_with_the_hole": 0.3, "correction_for_the_hole's_images_already_included_eV": 2.54}}, {"line": "C 1s", "atom": "C2", "which_is": "C in benzaldehyde, bonded to H, O and C, and to O of the surface", "atoms_like_it_with_itself": 1, "bond_lengths_ang": {"H": [1.1], "O": [1.33], "C": [1.52], "surface O": [1.51]}, "height_over_the_clean_face's_outermost_heavy_atom_ang": 1.3, "binding_energy_eV": {"r²SCAN": 292.58, "HSE06": 292.74, "PBEsol": 292.5}, "shifts": [{"from": "free benzaldehyde's C bonded to H, O and C", "eV": {"r²SCAN": -0.46, "HSE06": -0.51, "PBEsol": -0.48}, "initial-state_part_in_r²SCAN_eV": 0.82, "final-state_part_in_r²SCAN_eV": -1.28}], "in_r²SCAN": {"bader_charge_without_and_with_the_hole_e": [1.09, -0.01], "species'_gain_of_bader_electrons_with_the_hole": 0.54, "correction_for_the_hole's_images_already_included_eV": 2.62}}, {"line": "C 1s", "atom": "C3", "which_is": "C in benzaldehyde, bonded to H and 2 C", "atoms_like_it_with_itself": 5, "bond_lengths_ang": {"H": [1.08], "C": [1.39, 1.39]}, "height_over_the_clean_face's_outermost_heavy_atom_ang": 1.8, "binding_energy_eV": {"r²SCAN": 289.53, "HSE06": 289.58, "PBEsol": 289.55}, "shifts": [{"from": "free benzaldehyde's C bonded to H and 2 C (the mean of 5 such atoms, at 290.73 eV in r²SCAN, which lie from 290.63 to 290.79)", "eV": {"r²SCAN": -1.21, "HSE06": -1.19, "PBEsol": -1.26}, "initial-state_part_in_r²SCAN_eV": -0.12, "final-state_part_in_r²SCAN_eV": -1.09}], "in_r²SCAN": {"bader_charge_without_and_with_the_hole_e": [-0.1, -1.24], "species'_gain_of_bader_electrons_with_the_hole": 0.15, "range_of_the_like_atoms'_initial-state_shifts_from_this_one_eV": [-0.17, 0.03], "correction_for_the_hole's_images_already_included_eV": 2.73}}, {"line": "C 1s", "atom": "C4", "which_is": "C in benzaldehyde, bonded to 3 C", "atoms_like_it_with_itself": 1, "bond_lengths_ang": {"C": [1.39, 1.39, 1.52]}, "height_over_the_clean_face's_outermost_heavy_atom_ang": 1.6, "binding_energy_eV": {"r²SCAN": 289.52, "HSE06": 289.59, "PBEsol": 289.61}, "shifts": [{"from": "free benzaldehyde's C bonded to 3 C", "eV": {"r²SCAN": -1.27, "HSE06": -1.24, "PBEsol": -1.28}, "initial-state_part_in_r²SCAN_eV": 0.03, "final-state_part_in_r²SCAN_eV": -1.3}], "in_r²SCAN": {"bader_charge_without_and_with_the_hole_e": [0.0, -1.18], "species'_gain_of_bader_electrons_with_the_hole": 0.18, "correction_for_the_hole's_images_already_included_eV": 2.71}}, {"line": "Zr 3d5/2", "atom": "Zr5", "which_is": "surface Zr bonded to 6 O, and to O of the species", "atoms_like_it_with_itself": 1, "bond_lengths_ang": {"O": [2.12, 2.17, 2.2, 2.23, 2.24, 2.25], "species O": [2.08]}, "height_over_the_clean_face's_outermost_heavy_atom_ang": -1.2, "binding_energy_eV": {"r²SCAN": 186.28, "HSE06": 186.32, "PBEsol": 185.95}, "shifts": [{"from": "the substrate's own line", "eV": {"r²SCAN": 0.18, "HSE06": 0.2, "PBEsol": 0.17}, "initial-state_part_in_r²SCAN_eV": 0.09, "final-state_part_in_r²SCAN_eV": 0.09}], "in_r²SCAN": {"bader_charge_without_and_with_the_hole_e": [2.7, 2.74], "correction_for_the_hole's_images_already_included_eV": 2.31}}, {"line": "O 1s", "atom": "O6", "which_is": "surface O bonded to H and Zr, and to C of the species", "atoms_like_it_with_itself": 1, "bond_lengths_ang": {"H": [0.97], "Zr": [2.32], "species C": [1.51]}, "height_over_the_clean_face's_outermost_heavy_atom_ang": 0.4, "binding_energy_eV": {"r²SCAN": 537.71, "HSE06": 537.73, "PBEsol": 537.71}, "shifts": [{"from": "the substrate's own line", "eV": {"r²SCAN": 3.05, "HSE06": 3.1, "PBEsol": 2.88}, "initial-state_part_in_r²SCAN_eV": 1.9, "final-state_part_in_r²SCAN_eV": 1.15}], "in_r²SCAN": {"bader_charge_without_and_with_the_hole_e": [-1.21, -0.79], "correction_for_the_hole's_images_already_included_eV": 2.51}}], "agreement_of_the_functionals": {"shifts_whose_sign_they_agree_on": 7, "shifts_whose_sign_they_disagree_on": 0, "their_mean_span": "0.07 eV, or 6% of the shifts' mean size"}, "clean_face's_top_atoms'_binding_energies_in_r²SCAN_eV": ["O bonded to H and 2 Zr, 0.0 Å deep: 535.68", "O bonded to H and 2 Zr, 0.3 Å deep: 536.22", "Zr bonded to 7 O, 1.2 Å deep: 186.55", "O bonded to 3 Zr, 1.2 Å deep: 534.07", "Zr bonded to 6 O, 1.7 Å deep: 185.88", "O bonded to 4 Zr, 2.6 Å deep: 534.58", "Zr bonded to 7 O, 2.0 Å deep: 186.24", "O bonded to 3 Zr, 1.8 Å deep: 534.34", "O bonded to 3 Zr, 2.8 Å deep: 534.17"], "structure": {"about": "In Å, with z along the outward normal. The atoms with lines are numbered, and the rest of the species and the slab's nearest atoms follow.", "cell_ang": [[11.97, 0.0, 0.0], [-4.981, 11.115, 0.0], [0.0, 0.0, 23.0]], "atoms": ["O1 0.00 0.00 0.00", "C2 -1.04 -0.64 0.52", "C3 0.55 -4.08 0.97", "C4 -0.87 -2.13 0.80", "Zr5 0.58 0.26 -1.98", "O6 -2.25 -0.55 -0.39", "C 0.39 -2.73 0.67", "C -0.53 -4.84 1.41", "C -1.78 -4.24 1.54", "C -1.94 -2.89 1.25", "H -1.39 -0.15 1.45", "H 1.22 -2.12 0.32", "H 1.53 -4.53 0.86", "H -0.41 -5.89 1.64", "H -2.63 -4.82 1.89", "H -2.92 -2.42 1.36", "H -2.67 0.31 -0.27", "O 1.63 -0.56 -3.63", "O 2.03 1.87 -1.99", "O -0.51 2.15 -1.73", "O -1.17 0.33 -3.35", "O 2.39 -0.77 -1.13", "O -0.42 -1.76 -2.02", "Zr -2.41 -1.29 -2.58", "H -3.54 -3.90 -0.54", "H 2.82 -0.28 -0.43", "O -3.55 0.54 -2.48", "H 3.71 -3.12 -0.44", "O -4.34 -1.88 -2.08", "O 1.35 -5.55 -1.97", "H -2.59 -6.82 -0.42", "O 4.15 -3.89 -0.80", "O 2.09 -3.16 -2.56", "O -1.16 -5.27 -1.75", "Zr 0.10 -3.74 -2.42", "O -4.09 -4.48 -1.08", "H 2.07 -7.53 -0.56", "Zr 0.77 3.64 -2.45", "O -2.14 -7.58 -0.80", "Zr 3.39 -1.57 -2.84"]}, "run_times": ["the ground state of a slab in VASP, in PBEsol and then r²SCAN and then HSE06, with its answer to a field (140 atoms): 3,942 s on 16 vCPUs (Intel Xeon).", "a core hole of a slab in VASP, in PBEsol and then r²SCAN and then HSE06, 6 runs (140 atoms): 1,867 to 2,751 s each on 16 vCPUs (AMD EPYC, Intel Xeon)."]}